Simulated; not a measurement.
{"formula": "CsB9H14", "space_group": "P-1", "property": "band gap", "method": {"name": "HSE06, without phonons or spin–orbit coupling, but for the values that name the coupling", "program": "dft", "known_error": "In our tests on crystals other than halides to which it gave 4 to 6 eV, HSE06 missed 14 measured band gaps by 0.4 eV on average, nearly always too narrow, and 28 edges of absorption by as much, either way."}, "notes": ["HSE06's band edges were sought on its k-mesh, at points where the ground state's bands lie at or near their edges, and where its own levels pointed to a narrower gap. So a place that symmetry doesn't fix is usually taken from those bands, and is only rough.", "Coordinates of k are in the reciprocal axes of the conventional cell."], "structure": {"cell": {"a": 5.712, "b": 8.793, "c": 9.81, "alpha": 87.49, "beta": 83.44, "gamma": 81.67}, "sites": [["Cs", "2i", 0.0881, 0.2812, 0.2849], ["B", "2i", 0.1123, 0.1408, 0.7716], ["B", "2i", 0.139, 0.3151, 0.8522], ["B", "2i", 0.177, 0.3044, 0.6692], ["B", "2i", 0.2567, 0.1296, 0.9186], ["B", "2i", 0.2837, 0.1141, 0.6152], ["B", "2i", 0.3504, 0.9953, 0.7702], ["B", "2i", 0.3822, 0.3849, 0.7528], ["B", "2i", 0.4063, 0.296, 0.9178], ["B", "2i", 0.466, 0.2753, 0.5812], ["H", "2i", 0.0308, 0.6054, 0.0945], ["H", "2i", 0.0344, 0.3855, 0.6085], ["H", "2i", 0.079, 0.9007, 0.2208], ["H", "2i", 0.18, 0.0815, 0.0273], ["H", "2i", 0.1987, 0.0683, 0.5218], ["H", "2i", 0.2951, 0.8683, 0.7857], ["H", "2i", 0.3378, 0.7326, 0.3824], ["H", "2i", 0.4171, 0.5154, 0.7405], ["H", "2i", 0.4299, 0.6882, 0.183], ["H", "2i", 0.4506, 0.3592, 0.0142], ["H", "2i", 0.4403, 0.0029, 0.2319], ["H", "2i", 0.4612, 0.3362, 0.4698], ["H", "2i", 0.482, 0.1474, 0.9281], ["H", "2i", 0.4918, 0.8812, 0.4193]], "relaxed_in": "r²SCAN", "starting_structure": "a calculated one from the Materials Project"}, "values": {"band_gap_eV": 4.73, "gap_type": "indirect, but nearly direct", "valence_top_at": "near k = (0.46, −0.07, 0.56)", "conduction_bottom_at": "zone-boundary point k = (0.5, 0.5, 0)", "least_direct_gap_eV": 4.74, "least_direct_gap_at": "zone-boundary point k = (0.5, 0.5, 0)", "band_gap_with_spin_orbit_eV": 4.73}, "ground_state": {"method": "r²SCAN", "program": "dft", "energy_above_hull_meV_per_atom": 71, "band_gap_eV": 4.06, "magnetic_order": "none"}, "notes_on_the_results": {"notes": ["Spin–orbit coupling doesn't change the gap in r²SCAN on this structure, and so is taken not to change HSE06's."]}, "run_times": {"this_property": ["HSE06 single point with band energies (48 atoms, 12 k-points, bands at 6 k-points): 22 s on 16 vCPUs (AMD EPYC).", "r²SCAN+SOC single point with band energies (48 atoms, 24 k-points, with a search for the band edges over many further k-points): 23 s on 16 vCPUs (AMD EPYC).", "Together these used 12 vCPU-minutes.", "Of these, the runs added for a study of the band edges with spin–orbit coupling (methods run: r²SCAN+SOC) used 6.1 vCPU-minutes.", "A calculation may also rest on runs that weren't added for it."]}}